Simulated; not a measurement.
{"formula": "YbSe", "space_group": "Fm-3m", "property": "Bader charges", "method": {"name": "r²SCAN+rVV10, with Bader's analysis of the density", "program": "our DFT code", "known_error": "In our tests on over 100 crystals, our DFT code's and VASP's mean charges of an element differed by 0.01 e in the median, and by about 0.3 e at most, in perchlorates, where our DFT code's match a calculation with all the electrons."}, "notes": ["A Bader charge is not an oxidation state: in a salt it's usually smaller, and in an alloy it also counts how the atoms share the space.", "Our own script averages the atoms' charges, and gives any maximum of the density on a bond between two like atoms of a non-metal or metalloid to those atoms.", "Electrons between the atoms, as in an electride, count as an atom's unless the density has a maximum there.", "The values leave out spin–orbit coupling.", "The remaining notes are on the crystal's structure and ground state.", "r²SCAN binds trivalent Yb too weakly, by about 0.6 eV for each Yb atom beyond its usual error, and divalent YbCl₂ by 0.4, in our tests against measurement."], "caution": "The crystal's structure or ground state is in some doubt; see the notes after the results.", "values": {"mean_charges_e": {"Yb": 1.49, "Se": -1.49}, "mean_basin_volumes_Å3": {"Yb": 16.2, "Se": 32.1}}, "structure": {"cell": {"a": 5.783}, "sites": [["Yb", "4a", 0, 0, 0], ["Se", "4b", 0.5, 0.5, 0.5]], "relaxed_in": "r²SCAN+rVV10", "starting_structure": "a measured one from the Crystallography Open Database"}, "ground_state": {"method": "r²SCAN+rVV10", "program": "our DFT code", "energy_above_hull_meV_per_atom": 0, "magnetic_order": "none"}, "notes_on_the_results": {"notes": ["The remaining notes are on the crystal's structure and ground state.", "r²SCAN puts ytterbium's filled 4f states too high, which often closes a gap. In that functional the crystal's electrons nearly fill whole bands, so the real one may well be a semiconductor.", "Spin–orbit coupling takes the ground state's density of states at the Fermi level from 0.47 to 1.53 per eV per atom. So large a change may come from a sharp peak, and is then unreliable."]}, "run_times": {"this_property": ["Our DFT code, r²SCAN+rVV10 single point with Bader charges (2 atoms, 16×16×16 k-mesh): 8 s on 4 vCPUs (AMD EPYC)."]}}